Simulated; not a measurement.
{"formula": "Sc3ZrNi4", "space_group": "R-3m", "property": "orbital make-up of the electronic states", "method": {"name": "r²SCAN, with Löwdin's projections of the states", "program": "our DFT code", "known_error": "In our tests on 61 crystals, our DFT code and VASP agreed within 0.05 eV on a centre and 1 point on a share nine times in ten, but another choice of orbitals often changes a share by 10 to 60% of itself, and typically moves a centre by 0.1 eV, or by 0.3 for an early metal's d and 0.7 for a metal's p."}, "notes": ["Our DFT code projects the states on free atoms' orbitals, made orthogonal by Löwdin's method, and our own script averages over energy, so counts and shares are approximate.", "A shell's centre is the mean energy of the middle 80% of its filled states, over all its element's atoms, and its marks are the means around their 10% and 90% points. Its count includes its share of the bonds, so a formally empty shell has one too.", "Energies are from the Fermi level, and states are counted down to −12 eV, or −17 for Sc 3d and Zr 4d. A shell may have gaps between its marks, so its centre is a mean and needn't be a level. Weight in a distant band can pull a mark far out, and the centre too.", "Densities of states are of both spins, and are converged to about 5%, except beside narrow peaks and in dips. Those at the Fermi level are averaged over about 0.1 eV, so beside a steep edge they take in its tail.", "The rest of the states lies in shells that aren't named, such as most elements' outer s, or in no orbital, as between the atoms. Most metals' empty p shells aren't projected on, so their neighbours' counts and shares take in part of that weight.", "The d shell of Sc is wide enough to take in part of the neighbours' states, so its weight in the filled states and at the Fermi level can be too high."], "values": {"filled_shells": {"Sc 3d": {"electrons_per_atom": 1.9, "centre_eV": -2.27, "lower_mark_eV": -3.9, "upper_mark_eV": -0.4}, "Zr 4d": {"electrons_per_atom": 3.3, "centre_eV": -2.56, "lower_mark_eV": -4.1, "upper_mark_eV": -0.5}, "Ni 3d": {"electrons_per_atom": 8.9, "centre_eV": -2.18, "lower_mark_eV": -3.0, "upper_mark_eV": -1.2}}, "states_at_the_fermi_level_per_eV_per_atom": 0.68, "mean_states_per_eV_per_atom_in_ranges_from_the_fermi_level": {"−1.5 to 0 eV": 0.65, "−0.3 to 0 eV": 0.68, "0 to 0.3 eV": 0.76, "0 to 1.5 eV": 0.96}, "shares_at_the_fermi_level_percent": {"Ni 3d": 34, "Sc 3d": 29, "Zr 4d": 15, "the rest": 23}, "states_at_the_fermi_level_per_eV_per_atom_of_its_element": {"Sc 3d": 0.52, "Zr 4d": 0.79, "Ni 3d": 0.46}}, "structure": {"cell": {"a": 4.47, "c": 21.933}, "sites": [["Sc", "3a", 0, 0, 0], ["Sc", "6c", 0, 0, 0.2525], ["Zr", "3b", 0, 0, 0.5], ["Ni", "6c", 0, 0, 0.1283], ["Ni", "6c", 0, 0, 0.3778]], "relaxed_in": "r²SCAN", "starting_structure": "a calculated one from the Alexandria database"}, "ground_state": {"method": "r²SCAN", "program": "our DFT code", "energy_above_hull_meV_per_atom": 23, "magnetic_order": "none"}, "notes_on_the_results": {"notes": ["Within 1.5 eV of the Fermi level the density of states, per eV and atom and averaged over about 0.1 eV, is highest (1.76) at +1.10 eV. It stays above half of that from +0.53 to +1.23 eV. Within 1.5 eV of the Fermi level it is lowest (0.35) at +1.40 eV."]}, "run_times": {"this_property": ["Our DFT code, r²SCAN single point with density of states (8 atoms, 9×9×9 k-mesh, 17×17×17 k-mesh for the density of states): 14 s on 16 vCPUs (AMD EPYC)."]}}